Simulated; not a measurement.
{"formula": "La5Co4", "space_group": "C2/m", "property": "magnetic ground state among collinear orders", "method": {"name": "r²SCAN", "program": "dft", "known_error": "On metals of V to Ni other than oxides and halides in our tests, it told rightly whether a magnet has a net moment or is an antiferromagnet in 82 of 96, made strong magnets' net moments 14% too large on average, and gave moments to 13 of 22 that have no magnetic order. Its competing phases and elements may have used any of our builds. Put on one zero, their energies agreed within 0.13 meV per atom in nine of ten, but about one magnetic run in fifty ended in another state."}, "notes": ["The moments are spins alone, and a site's is that within a sphere whose radius is about 0.4 of its atom's shortest bond.", "A label such as La1 counts that element's sites, in the structure's order.", "r²SCAN puts the magnetic metals Cr, Fe and Co too low in energy beside many of their compounds, so one that has been made can seem unstable, most of all where that element is among its competing phases.", "Plain r²SCAN's moments in the antiferromagnetic metals that we tested were about right where the measured ones are large, but 1 to 2 μB too high where those are about 2 μB or less. Plain r²SCAN also gives moments, small or large, to many metals that have no magnetic order."], "caution": "Some of these results are doubtful; see the notes after them.", "structure": {"cell": {"a": 12.201, "b": 3.973, "c": 10.079, "beta": 110.08}, "sites": [["La", "2a", 0, 0, 0], ["La", "4i", 0.1059, 0, 0.3924], ["La", "4i", 0.225, 0, 0.8227], ["Co", "4i", 0.4272, 0, 0.3927], ["Co", "4i", 0.4521, 0, 0.1824]], "relaxed_in": "r²SCAN", "starting_structure": "a calculated one from the Alexandria database"}, "values": {"magnetic_order": "antiferromagnetic", "kind_of_order_is_decided_in_this_method": true, "net_moment_μB_per_formula_unit": 0.0, "site_moments_μB": {"La1": [0.08, -0.08], "La2": [0.05, -0.05], "Co1": [1.55, -1.55], "Co2": [1.31, -1.31]}, "list_of_orders": [{"order": "the ground state's order (spins opposed in all of the Co1–Co1 pairs at 3.97 Å, all of the Co2–Co2 pairs at 4.19 Å and half at 5.35 Å)", "energy_meV_per_magnetic_atom": -28}, {"order": "spins opposed in all of the Co1–Co1 pairs at 3.97 Å, none of the Co2–Co2 pairs at 4.19 Å and half at 5.35 Å", "energy_meV_per_magnetic_atom": -16.0}, {"order": "spins opposed in none of the Co1–Co1 pairs at 3.97 Å, none of the Co2–Co2 pairs at 4.19 Å and all at 5.35 Å", "energy_meV_per_magnetic_atom": -6.3}, {"order": "parallel spins", "energy_meV_per_magnetic_atom": 0}]}, "ground_state": {"method": "r²SCAN", "program": "dft", "energy_above_hull_meV_per_atom": 121}, "notes_on_the_results": {"notes": ["By their coarse meshes of k-points, the list's energies can be several meV off.", "The crystal's relaxation moved far from the starting structure.", "Spins are parallel out to 2.28 Å, and opposed in all of the Co1–Co1 pairs at 3.97 Å and in all of the Co2–Co2 pairs at 3.97 Å.", "This is the lowest state found from 26 collinear starts. The list's distances and energies, per Co, are from rougher runs with fewer k-points, on the structure relaxed from parallel spins. With the two compared states relaxed and with the full k-points, this state lies 34 meV per Co below parallel spins. The list leaves out further states, from −2.3 up.", "In its magnetic order, a distortion strains the crystal by up to 0.7% and shifts atoms by up to 0.04 Å, which is averaged out in the structure that is given."]}}